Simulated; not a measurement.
{"formula": "AgMn(SO4)2", "space_group": "C2/m", "property": "orbital make-up of the electronic states", "method": {"name": "r²SCAN+U (U = 1.7 eV on Mn), with Löwdin's projections of the states", "program": "our DFT code", "known_error": "In our tests on eleven compounds of Cr to Ni, VASP's U, which acts on other orbitals than our DFT code's, gave the d states 1 to 9 points more of the valence edge, in one made the lowest empty state another band's, and moved the d states' centre up by up to 0.4 eV and the anion's p down by up to 0.6 in the five where those were compared, while another choice of orbitals often changes a share by 10 to 60% of itself."}, "notes": ["Our DFT code projects the states on free atoms' orbitals, made orthogonal by Löwdin's method, and our own script averages over energy, so counts and shares are approximate.", "A shell's centre is the mean energy of the middle 80% of its filled states, over all its element's atoms, and its marks are the means around their 10% and 90% points. Its count includes its share of the bonds, so a formally empty shell has one too.", "What a shell has below the lowest energy that is counted, as in the 2s bands of N, O and F, is left out, so its count can be short.", "Energies are from the valence-band top, and states are counted down to −12 eV. A shell may have gaps between its marks, so its centre is a mean and needn't be a level. Weight in a distant band can pull a mark far out, and the centre too.", "The U lowers the filled states of the shell that it acts on and raises the empty ones, so these figures depend on its size.", "The shares of the highest filled and the lowest empty state are means over any states that are degenerate with them. Those within 0.3 eV can differ, since a flatter band nearby can outweigh that state.", "The rest of the states lies in shells that aren't named, such as most elements' outer s, or in no orbital, as between the atoms. Most metals' empty p shells aren't projected on, so their neighbours' counts and shares take in part of that weight.", "The remaining notes are on the crystal's structure and ground state.", "In our tests on oxides, the gap in r²SCAN with a U missed measured ones by 0.5 eV on average, and was about as often too wide as too narrow.", "r²SCAN+U can choose the wrong magnetic order, or give one to a crystal that really has none."], "caution": "The crystal's structure or ground state is in some doubt; see the notes after the results.", "structure": {"cell": {"a": 7.856, "b": 5.299, "c": 7.243, "beta": 93.5}, "sites": [["Ag", "2a", 0, 0, 0], ["Mn", "2c", 0, 0, 0.5], ["S", "4i", 0.3628, 0, 0.7221], ["O", "4i", 0.2381, 0, 0.5562], ["O", "4i", 0.2833, 0, 0.8966], ["O", "8j", 0.029, 0.2715, 0.2945]], "relaxed_in": "r²SCAN+U (U = 1.7 eV on Mn)", "starting_structure": "a calculated one, made by putting other elements into a structure from the Materials Project or the Crystallography Open Database and relaxing it with the learned potential PET-OMat"}, "values": {"filled_shells": {"Ag 4d": {"electrons_per_atom": 9.9, "centre_eV": -0.95, "lower_mark_eV": -2.5, "upper_mark_eV": -0.2}, "Mn 3d": {"electrons_per_atom": 4.9, "centre_eV": -4.2, "lower_mark_eV": -7.2, "upper_mark_eV": -1.5}, "S 3p": {"electrons_per_atom": 1.2, "centre_eV": -7.35, "lower_mark_eV": -8.6, "upper_mark_eV": -4.0}, "O 2p": {"electrons_per_atom": 4.9, "centre_eV": -4.21, "lower_mark_eV": -8.4, "upper_mark_eV": -1.5}}, "shares_within_0.3_eV_of_the_valence_band_top_percent": {"Ag 4d": 67, "O 2p": 26, "Mn 3d": 3, "the rest": 3}, "shares_within_0.3_eV_of_the_conduction_band_bottom_percent": {"Mn 3d": 52, "O 2p": 35, "Ag 4d": 4, "S 3p": 1, "the rest": 8}, "shares_of_the_highest_filled_state_percent": {"Ag 4d": 62, "O 2p": 32, "Mn 3d": 4, "the rest": 2}, "shares_of_the_lowest_empty_state_percent": {"Mn 3d": 57, "O 2p": 31, "S 3p": 2, "Ag 4d": 1, "the rest": 9}}, "ground_state": {"method": "r²SCAN+U", "program": "our DFT code", "energy_above_hull_meV_per_atom": 0, "magnetic_order": "antiferromagnetic"}, "notes_on_the_results": {"notes": ["The remaining notes are on the crystal's structure and ground state.", "The electrons with a U may settle in several states, and this is the lowest that a search found in this cell."]}, "run_times": {"this_property": ["Our DFT code, r²SCAN+U single point with density of states (24 atoms, 112 k-points, 832-point k-mesh for the density of states, spin-polarised): 2.2 min on 16 vCPUs (AMD EPYC)."]}}